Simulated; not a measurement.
{"formula": "La2CuAlS5", "space_group": "Cmc2_1", "property": "second-order optical susceptibility", "method": {"name": "r²SCAN perturbation theory to third order, for the electrons at low frequency with the ions held", "program": "The DFT code for the response for the crystal's structure, with our own scripts for the figures over directions", "known_error": "In our tests on CdTe, ZnGeP₂, GaAs and ZnO, whose gaps in r²SCAN are under 1.5 eV, the largest entries were 1.2, 1.2, 1.35 and 3.2 times those measured with infrared light (ZnO's by Zu et al., arXiv:2304.14532), and a smaller entry was far rougher."}, "notes": ["The response has local fields but no excitons, and keeps r²SCAN's own gap, which is about 1.4 eV on its k-mesh, though a mesh can miss the band edges.", "d is half of χ⁽²⁾, in Voigt's notation with x, y and z along a, b and c. Symmetry, and Kleinman's at low frequency, gives the entries that aren't listed, and all change sign in the inverted crystal.", "A powder's d is Kurtz and Perry's root mean square over orientations, which ignores phase matching. The largest d is a size, without its sign.", "Copper's filled 3d levels lie too high in r²SCAN, which often makes the gap far too narrow, so the electrons' response may be several times too large.", "The remaining notes are on the crystal's structure and ground state.", "r²SCAN puts Cu's and Ag's filled d levels too high, so such a compound's gap is typically 0.6 to 1.1 eV too narrow, and can close."], "values": {"powder_d_pm_per_V": 6.31, "largest_d_with_pump_and_harmonic_polarised_alike_pm_per_V": 8.55, "light_polarised_for_that_d": "at θ = 53° from z and φ = 0° from x", "d_pm_per_V": {"d31": 7.14, "d32": 5.17, "d33": 1.49}, "refractive_indices_for_light_polarised": {"along a": 2.72, "along b": 2.681, "along c": 2.688}, "miller_ratio_pm_per_V": 0.026}, "structure": {"cell": {"a": 3.991, "b": 17.136, "c": 11.165}, "sites": [["La", "4a", 0, 0.1146, 0], ["La", "4a", 0, 0.12, 0.3807], ["Cu", "4a", 0, 0.2436, 0.5925], ["Al", "4a", 0, 0.4058, 0.2127], ["S", "4a", 0, 0.0414, 0.6376], ["S", "4a", 0, 0.3057, 0.3497], ["S", "4a", 0, 0.3107, 0.0467], ["S", "4a", 0, 0.3573, 0.6876], ["S", "4a", 0, 0.4915, 0.3892]], "relaxed_in": "r²SCAN", "starting_structure": "a calculated one from the Alexandria database"}, "ground_state": {"method": "r²SCAN", "program": "dft", "energy_above_hull_meV_per_atom": 41, "magnetic_order": "none"}, "notes_on_the_results": {"notes": ["Miller's ratio is the powder's d over the cube of the mean linear susceptibility. The run bounds its own numerical error at 0.07 pm/V in an entry of d, which leaves out the errors of the cutoff and the PAW data.", "The structure was relaxed with older ones."]}, "run_times": {"this_property": ["r²SCAN DFPT Raman tensors and χ⁽²⁾ with their ground state (18 atoms, 24 k-points, further k-points of its own for the field's response): 9.2 min on 16 vCPUs (Intel Xeon)."]}}